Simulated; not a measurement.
{"formula": "Mg2Ir5SnSi2", "space_group": "P4/mbm", "property": "plasma frequency and Fermi velocity", "method": {"name": "r²SCAN", "program": "The DFT code and BoltzTraP2 26.3.1", "known_error": "In our tests on 28 metals, its plasma frequencies missed the measured ones by 13% in the median and were mostly too high, most of all in the magnets Fe and FeSn, at 1.7 and 2.6 times the measured."}, "notes": ["BoltzTraP2 interpolated the bands from 1188 irreducible k-points. The sums over the Fermi surface are at 300 K, without spin–orbit coupling. The plasma frequency is Drude's, unscreened. All electrons are taken to have one mean free path λ, which isn't calculated. Correlations that make electrons heavier are left out."], "structure": {"cell": {"a": 9.451, "c": 3.461}, "sites": [["Mg", "4g", 0.1722, 0.6722, 0], ["Ir", "2c", 0, 0.5, 0.5], ["Ir", "8j", 0.074, 0.2109, 0.5], ["Sn", "2a", 0, 0, 0], ["Si", "4g", 0.3735, 0.8735, 0]], "relaxed_in": "r²SCAN", "starting_structure": "a calculated one from the Alexandria database"}, "values": {"plasma_frequency_eV": 4.3, "rms_fermi_velocity_1e5_m_per_s": 6.69, "resistivity_times_mean_free_path_1e-16_ohm_m2": 18.9, "lowest_plasma_frequency_eV": 2.95, "highest_plasma_frequency_eV": 6.17, "resistivity_times_mean_free_path_along_best_axis_1e-16_ohm_m2": 9.92, "resistivity_times_mean_free_path_along_worst_axis_1e-16_ohm_m2": 34.7}, "ground_state": {"method": "r²SCAN", "program": "dft", "energy_above_hull_meV_per_atom": 37, "magnetic_order": "none"}, "notes_on_the_results": {"notes": ["The plasma frequency is 2.95 eV in the ab plane and 6.17 along c, with a root mean square of 4.30. On their own k-mesh, these sums have 0.24 states per eV and atom at the Fermi level.", "The resistivity times λ is 34.7 × 10⁻¹⁶ Ω m² in the ab plane and 9.92 along c, with a harmonic mean of 18.9."]}, "run_times": {"this_property": ["r²SCAN single point with band energies, 10 runs (20 atoms, 144 k-points): from 21 s (bands at 40 k-points) to 86 s (bands at 594 k-points) on 16 vCPUs (Intel Xeon), summing to 7.9 min.", "BoltzTraP2, band interpolation and Boltzmann transport, 5 runs (20 atoms): from 4 s (11 bands, 40 irreducible k-points) to 14 s (11 bands, 1,188 irreducible k-points) on 4 vCPUs (AMD EPYC), summing to 32 s.", "Together these used 2.1 vCPU-hours."]}}